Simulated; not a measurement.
{"formula": "K6Si2O7", "space_group": "P2_1/c", "property": "point defect", "of": {"defect": "K vacancy", "site": ["K", "4e", 0.4708, 0.149, 0.0857]}, "method": {"name": "HSE06 supercell at one k-point, with the atoms held where r²SCAN left them after a search in PBEsol, and corrected for its size", "program": "VASP 6.6.1, with our DFT code for the band gap and the permittivities, and pydefect 0.10.1 for the correction", "known_error": "This sort of defect wasn't checked systematically, but donors' levels deeper than 0.1 eV were 0.3 eV from measured ones on average, and anion vacancies' 0.5 eV; it binds localised holes less deeply than our study in r²SCAN, by up to 2 eV in the widest gaps."}, "notes": ["The remaining notes are on the crystal's structure and ground state.", "The gap in r²SCAN is typically 20 to 30% too narrow, by our tests."], "caution": "Some of these results are doubtful; see the notes after them.", "structure": {"cell": {"a": 6.436, "b": 8.87, "c": 10.855, "beta": 124.88}, "sites": [["K", "4e", 0.1028, 0.2179, 0.2224], ["K", "4e", 0.2931, 0.5262, 0.0454], ["K", "4e", 0.4708, 0.149, 0.0857], ["Si", "4e", 0.174, 0.636, 0.6263], ["O", "2a", 0, 0, 0], ["O", "4e", 0.0054, 0.2147, 0.4346], ["O", "4e", 0.2391, 0.5818, 0.7878], ["O", "4e", 0.4279, 0.6589, 0.6287]], "relaxed_in": "r²SCAN", "starting_structure": "a measured one from the Crystallography Open Database"}, "values": {"host_band_gap_eV": 5.25, "stable_charges": [0, -1], "further_charges_may_be_stable": true, "transition_levels": [{"charges": "0/-1", "above_valence_band_eV": null, "below_conduction_band_eV": null}]}, "ground_state": {"method": "r²SCAN", "program": "our DFT code", "energy_above_hull_meV_per_atom": 0, "magnetic_order": "none"}, "notes_on_the_results": {"notes": ["Charges from +1 to −1 were calculated, in a supercell of 60 atoms whose images lie 10.9 Å apart. There, at one mean-value k-point, away from Γ, VASP relaxed 13 defect structures with PBEsol, and then, with r²SCAN, the best at each charge that the defect held. A relaxation stops, often at its first step in the second functional, once it is predicted to gain under 4 meV more in the first or 8 meV in the second, and that gain is counted. One that runs out of steps may have up to 50 meV left. The size correction (after Kumagai and Oba) uses a static permittivity of 6.3 to 7.8 by axis. Of three sites it is on the one that is lowest at a charge of −1, by 0.39 and 0.41 eV in PBEsol. Its other charges were started only there, and on another site its levels may differ.", "VASP then ran HSE06 on two of the defect's structures and on the perfect cell, with the atoms held. Those are the states that were stable in r²SCAN or might become so, and the hybrid hasn't tested any other charge. The valence-band top is the perfect cell's highest level, moved by r²SCAN's step from its k-point to the true top, and the gap of 5.3 eV is HSE06's by our DFT code.", "As the Fermi level rises through the gap, the defect's charge goes from 0 to −1. (0/−1) isn't settled: at a charge of 0, the study in r²SCAN, with self-interaction taken out, traps its hole, and the hybrid binds it less than that study does, and by under 0.6 eV if at all, on a structure from that study. It isn't known whether the defect can turn positive.", "Counting from the valence-band top, the study from r²SCAN's energies, in the same gap, has (0/−1) at 1.57 eV. That study's energy at a charge of 0 isn't plain r²SCAN's, whose self-interaction tends to spread a carrier. The trapped hole's energy is taken from its orbital, as calculated in the same structure without that carrier.", "At a charge of −1, its 6 nearest O (at first 2.74 to 3.26 Å away) move by up to 0.3 Å outwards and 0.1 Å inwards, and its nearest Si (at first 3.23 Å away) moves about 0.05 Å outwards.", "With self-interaction taken out, the study in r²SCAN traps a hole 1.57 eV from the valence-band top, at a charge of 0. Methods can differ by half an eV or more on such a carrier, even on one structure.", "These further numbers aren't settled. A state at a charge of 0 isn't counted, since a carrier is bound less than in r²SCAN with its self-interaction taken out. If it is counted, then by HSE06's own states, at 0 and −1, (0/−1) lies 0.59 eV above the valence-band top.", "No starting structure put a second hole into the first one's distortion, so a state with two may lie lower than any here, which would deepen its level or add one.", "HSE06 often makes so wide a gap too narrow, by a few tenths of an eV or, in the widest, by over 2 eV, so levels may lie further from one edge or both than is given, and one just inside the true gap may be missed."]}, "run_times": {"this_property": ["Our DFT code, r²SCAN single point (30 atoms, 24 k-points): 13 s on 4 vCPUs (AMD EPYC).", "Our DFT code, HSE06 single point (30 atoms, 12 k-points): 91 s on 16 vCPUs (AMD EPYC).", "Our DFT code, r²SCAN single point with band energies (30 atoms, 40 k-points, bands at 4 k-points): 10 s on 16 vCPUs (AMD EPYC).", "Our DFT code, r²SCAN DFPT Γ-point phonons, permittivity and Born charges with their ground state (30 atoms, 24 k-points, further k-points of its own for the field's response): 84 s on 16 vCPUs (AMD EPYC).", "pydefect, finite-size charge corrections, 22 runs: 2 to 3 s each on 4 vCPUs, summing to 46 s.", "Its runs, timed or not, include those on the perfect crystal, and the semilocal search for the defect's structures."]}}